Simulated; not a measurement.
{"formula": "LuS", "space_group": "Fm-3m", "property": "phonon spectrum", "method": {"name": "harmonic phonons by finite displacements in r²SCAN", "program": "The DFT code for the forces and phonopy 4.13 for the interpolation, with our own scripts for the force constants and sums", "known_error": "In our tests on crystals that r²SCAN makes metals without moments, the entropy at 298 K was typically 2% from the measured one and at worst 13% too low (13 crystals), the highest optical frequency at Γ, without any longitudinal shift, typically 4% and at worst 14% (14), and the zone's boundary wasn't tested."}, "notes": ["The force constants are from frozen waves at 6 distinct wavevectors, on a superlattice that is at least 10 Å across.", "The electrons are smeared by 0.15 eV, which weakens any anomaly that comes from the Fermi surface.", "The sums over the modes are given whether or not the crystal survives to each temperature, and leave out anharmonicity, thermal expansion and the electrons' part.", "The k-points can move a metal's low modes far: in our tests a denser mesh raised one by half in one metal, and made a large imaginary one real in another.", "An instability that the Fermi surface causes between the calculated wavevectors could be missed, as could a weak one to a uniform strain.", "The Debye temperature is that of a Debye spectrum with the same mean frequency, and can lie far from the usual one, which rests on the sound waves.", "The dispersion's lines are in the reciprocal axes of the conventional cell, and run from Γ up to the wave that doubles the primitive cell. A point with * is interpolated, which is least sure for the lowest branches, and can make a real mode imaginary."], "values": {"has_imaginary_modes": false, "highest_frequency_cm-1": 317, "optical_frequencies_at_gamma_cm-1": [281, 281, 281], "frequencies_at_zone_boundary_cm-1": {"L": [47, 101, 101, 290, 290, 317], "X": [73, 73, 73, 287, 287, 302]}, "dispersion_cm-1": {"(ζ, 0, 0)": {"ζ = 0": [0, 0, 0, 281, 281, 281], "ζ = 1/4*": [32, 32, 72, 281, 281, 287], "ζ = 1/2": [56, 56, 92, 281, 281, 301], "ζ = 3/4*": [69, 69, 81, 285, 285, 305], "ζ = 1": [73, 73, 73, 287, 287, 302]}, "(ζ, ζ, 0)": {"ζ = 0": [0, 0, 0, 281, 281, 281], "ζ = 1/4*": [43, 73, 76, 280, 285, 289], "ζ = 1/2": [70, 79, 95, 281, 294, 307], "ζ = 3/4*": [74, 76, 85, 290, 294, 297], "ζ = 1": [73, 73, 73, 287, 287, 302]}, "(ζ, ζ, ζ)": {"ζ = 0": [0, 0, 0, 281, 281, 281], "ζ = 1/8*": [46, 46, 46, 282, 282, 284], "ζ = 1/4*": [68, 80, 80, 283, 283, 293], "ζ = 3/8*": [60, 97, 97, 288, 288, 309], "ζ = 1/2": [47, 101, 101, 290, 290, 317]}}, "density_of_states": {"bin_width_cm-1": 20, "percent_of_modes": [0, 1, 4, 22, 23, 0, 0, 0, 0, 0, 0, 0, 0, 1, 37, 12]}, "mean_frequency_cm-1": 185, "mean_frequency_by_element_cm-1": {"Lu": 88, "S": 282}, "debye_temperature_of_the_mean_frequency_K": 355, "widest_gap_cm-1": 178, "branch_groups": [{"branches": 3, "range_cm-1": [0, 101], "kinetic_energy_percent": {"Lu": 95}}, {"branches": 3, "range_cm-1": [279, 317], "kinetic_energy_percent": {"S": 95}}], "zero_point_energy_meV_per_atom": 34.4, "vibrational_free_energy_meV_per_atom": {"50 K": 34, "100 K": 29, "200 K": 9, "298 K": -22, "600 K": -158, "1000 K": -397}, "vibrational_entropy_J_per_K_mol_atoms": {"50 K": 5.1, "100 K": 13.0, "200 K": 25.4, "298 K": 34.2, "600 K": 50.9, "1000 K": 63.4}, "isochoric_heat_capacity_J_per_K_mol_atoms": {"50 K": 8.6, "100 K": 14.6, "200 K": 20.9, "298 K": 22.9, "600 K": 24.4, "1000 K": 24.7}, "isochoric_specific_heat_at_298_K_J_per_g_K": 0.221, "mean_on_site_force_constant_N_per_m": {"Lu": 105, "S": 154}, "rms_displacement_along_one_axis_at_298_K_Å": {"Lu": 0.087, "S": 0.076}, "rms_displacement_along_one_axis_at_0_K_Å": {"Lu": 0.035, "S": 0.046}}, "structure": {"cell": {"a": 5.361}, "sites": [["Lu", "4a", 0, 0, 0], ["S", "4b", 0.5, 0.5, 0.5]], "relaxed_in": "r²SCAN", "starting_structure": "a measured one from the Crystallography Open Database"}, "ground_state": {"method": "r²SCAN", "program": "dft", "energy_above_hull_meV_per_atom": 0, "magnetic_order": "none"}, "notes_on_the_results": {"notes": ["The zone's boundary is listed only where a wave doubles the cell. The softest mode there has 100% of its kinetic energy on Lu, and moves the atoms mostly along the wavevector. Lu moves furthest."]}, "run_times": {"this_property": ["r²SCAN single point (2 atoms, 20×20×20 k-mesh): 6 s on 4 vCPUs (AMD EPYC).", "r²SCAN single point, 8 runs: from 17 s (4 atoms, 4,000 k-points) to 2.5 min (8 atoms, 2,000 k-points) on 16 vCPUs, summing to 8.5 min.", "phonopy, phonon spectrum and thermal properties from given force constants (2 atoms): 2 s on 4 vCPUs (AMD EPYC).", "phonopy, phonon density of states from given force constants (2 atoms): 2 s on 4 vCPUs (AMD EPYC).", "phonopy, phonon dispersion from given force constants (2 atoms): 1 s on 4 vCPUs (AMD EPYC).", "Together these used 2.3 vCPU-hours."]}}